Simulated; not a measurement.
{"formula": "Tl3Cr2SbSe6", "space_group": "C2/m", "property": "Bader charges", "method": {"name": "r²SCAN+rVV10, with Bader's analysis of the density", "program": "our DFT code", "known_error": "In our tests on over 100 crystals, our DFT code's and VASP's mean charges of an element differed by 0.01 e in the median, and by about 0.3 e at most, in perchlorates, where our DFT code's match a calculation with all the electrons."}, "notes": ["A Bader charge is not an oxidation state: in a salt it's usually smaller, and in an alloy it also counts how the atoms share the space.", "Our own script averages the atoms' charges, and gives any maximum of the density on a bond between two like atoms of a non-metal or metalloid to those atoms.", "Electrons between the atoms, as in an electride, count as an atom's unless the density has a maximum there.", "The values leave out spin–orbit coupling.", "The remaining notes are on the crystal's structure and ground state.", "Without a U, r²SCAN+rVV10 can turn an insulating sulfide or selenide with moments into a metal, as r²SCAN did GaV₄S₈ in our tests, though most such metals had no gap in HSE06 either.", "r²SCAN+rVV10 can give a metal moments that are too large, or that the real one lacks, and can choose the wrong order."], "structure": {"cell": {"a": 6.713, "b": 11.589, "c": 7.929, "beta": 106.4}, "sites": [["Tl", "2a", 0, 0, 0], ["Tl", "4g", 0, 0.344, 0], ["Cr", "4h", 0, 0.1669, 0.5], ["Sb", "2d", 0, 0.5, 0.5], ["Se", "4i", 0.2011, 0, 0.6845], ["Se", "8j", 0.244, 0.3199, 0.6913]], "relaxed_in": "r²SCAN+rVV10", "starting_structure": "a calculated one from the Alexandria database"}, "values": {"mean_charges_e": {"Tl": 0.52, "Cr": 1.26, "Sb": 1.07, "Se": -0.86}, "mean_basin_volumes_Å3": {"Tl": 28.8, "Cr": 11.2, "Sb": 20.8, "Se": 27.7}}, "ground_state": {"method": "r²SCAN+rVV10", "program": "our DFT code", "energy_above_hull_meV_per_atom": 20, "magnetic_order": "ferromagnetic"}, "run_times": {"this_property": ["Our DFT code, r²SCAN+rVV10 single point with Bader charges (12 atoms, 384 k-points, spin-polarised): 1.9 min on 16 vCPUs (Intel Xeon)."]}}